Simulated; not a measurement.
{"formula": "PrCoSb2", "space_group": "P4/nmm", "property": "phonon-limited electrical resistivity", "method": {"name": "An attempt at harmonic phonons and their coupling to each spin's electrons by linear response in PBEsol, without spin–orbit coupling, and then at the Boltzmann equation with the spins held as they came out, whose result our own script scales to the converged plasma energies", "program": "our DFT code"}, "notes": ["Magnons and disorder of the spins are left out. They add to the resistivity and mix the two spins' currents, the more so the nearer the ordering temperature is, which isn't calculated here. The 4f electrons of Pr are held in the core, so their moments neither scatter the carriers here nor count in telling which spin is the majority.", "These numbers are for spins that are held in order, which can itself make directions differ. If the real crystal orders only below 300 K, or not at all, then at 300 K its current isn't polarised, and any disordered moments may scatter more than the phonons do.", "It's in PBEsol since we don't run r²SCAN's linear response on magnets.", "The remaining notes are on the crystal's structure and ground state.", "Pr is calculated as trivalent, with its 4f electrons held in the core, so their moment and levels are left out. Its PAW file is pslibrary's, regenerated with an added f projector that was set by agreement with VASP.", "r²SCAN puts the magnetic metals Cr, Fe and Co too low in energy beside many of their compounds, so one that has been made can seem unstable, most of all where that element is among its competing phases.", "The ground state's values with spin–orbit coupling are our DFT code's without it, plus the changes that VASP finds in r²SCAN, since our DFT code can't add it with our PAW files that hold 4f electrons in the core.", "r²SCAN can give a metal moments that are too large, or that the real one lacks, and can choose the wrong order."], "caution": "Some of these results are doubtful; see the notes after them.", "values": {"resistivity_300K_microohm_cm": null}, "structure": {"origin_choice": 2, "cell": {"a": 4.399, "c": 9.953}, "sites": [["Pr", "2c", 0.25, 0.25, 0.2403], ["Co", "2a", 0.75, 0.25, 0], ["Sb", "2b", 0.75, 0.25, 0.5], ["Sb", "2c", 0.25, 0.25, 0.8695]], "relaxed_in": "r²SCAN", "starting_structure": "a calculated one from the Materials Project"}, "ground_state": {"method": "r²SCAN", "program": "our DFT code", "energy_above_hull_meV_per_atom": 88, "magnetic_order_without_4f_moments": "antiferromagnetic"}, "notes_on_the_results": {"notes": ["No value is given. PBEsol loses or turns 40% of its moments, so the response would be of another state than the ground state's. Either state may be the real one.", "The run's numbers follow all the same. They may be far off.", "Our DFT code relaxed the crystal again in PBEsol, starting from the ground state's magnetic order, where its volume is 4.9% smaller. The moments within its atoms' spheres are 41% below the ground state's. Linear response gave its harmonic phonons and their coupling to each spin's electrons, on a mesh that stands for a supercell 12 Å wide.", "With the spins held as they came out, the Boltzmann equation gives a perfect crystal 40.7 μΩ cm from phonons at 300 K, as the inverse of its mean conductivity. Its principal values are 28.3, 40.9 and 72.1. The mean free path, weighted by the current, is 6.67 nm.", "Carriers, in PBEsol: those of each spin have a plasma energy of 2.23 eV and 0.26 states per eV per atom, with λ = 0.33 and λ_tr = 0.35. λ_tr counts each collision by how much it turns the current.", "The two spins conduct alike along every direction, so the current isn't polarised.", "By Drude's formula, the resistivity is scaled from the plasma energies on the Fermi surface's mesh to the converged ones. On half as many points along each axis of that mesh, it differs by up to 8%. For any spin that carries much of the current, the full mesh's density of states is within 3% of the converged one. The phonons' own mesh wasn't refined. At q = (0, 0, 0.5), q = (0.12, −0.12, 0), q = (0.12, −0.12, 0.5), q = (0.25, 0.25, 0), q = (0.38, 0.13, 0) and q = (0.38, 0.13, 0.5) in the reciprocal axes of the cell that is given, where a distortion would double the magnetic cell, the phonons are merely interpolated, so an instability there could be missed.", "The remaining notes are on the crystal's structure and ground state.", "In its magnetic order, a distortion strains the crystal by up to 0.2% and shifts atoms by up to 0.04 Å, which is averaged out in the structure that is given."], "on_the_method": {"known_error": "It leaves out magnons and disorder of the spins, and in our tests it gave 0.24 to 0.79 times the measured resistivities of seven magnets that are ordered at 300 K, and Fe's current a polarisation of 21%, against 77% measured in a film (arXiv:2412.20531), but no crystal in those tests has 4f moments. Those runs had passed the checks that this one failed."}}, "run_times": {"this_property": ["Our DFT code, PBEsol single point (32 atoms, 12 k-points, spin-polarised): 76 s on 4 vCPUs (Intel Xeon).", "Our DFT code, PBEsol single point (32 atoms, 120 k-points, spin-polarised): 61 s on 16 vCPUs (AMD EPYC).", "Our DFT code, PBEsol relaxation, 2 runs (32 atoms, spin-polarised): 2.4 min (48 k-points, 6 steps) and 3.4 min (120 k-points, 4 steps) on 16 vCPUs (AMD EPYC).", "Our DFT code, PBEsol DFPT electron–phonon coupling with its ground state and Boltzmann resistivity (32 atoms, 54 k-points, 2-point q-mesh, 1,024-point fine k- and q-mesh, spin-polarised): 13 h on 60 vCPUs (Intel Xeon).", "Together these used 804 vCPU-hours."]}}